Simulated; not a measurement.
{"material": "GaN with P on 8.33% of the anion sites, stress-free", "wanted": "its permittivity, stiffness and piezoelectric constants", "series": ["Wurtzites with 4 P on anion sites, in a cell of 48 formula units, stress-free: the host changes", "GaN with n P on anion sites, in a cell of 48 formula units, stress-free: the number n changes"], "method": "Plane-wave PAW DFT in our DFT code, at 0 K, in a neutral periodic cell of 48 formula units, Ga48P4N44, with a smooth cutoff centred at 570 eV (510 in HSE06). Structures were searched with the learned potential PET-MAD, and relaxed on the forces of r²SCAN+rVV10. Vacancies and guest anions are on the lowest sites that a search of the stress-free phase found. The cell's a and c are relaxed, and it keeps its hexagonal shape. Values in r²SCAN, PBEsol, LDA and HSE06 are each relaxed again in that functional, on its own lattice. Gaps are between the last filled and the first empty level on four k-points that include Γ, after a search for lower electronic states. Optical permittivities and Born charges are by perturbation theory, on k-points that our DFT code refines. The ions' harmonic response, the stiffness and the Berry phases are by finite differences on a shifted 2×2×2 k-mesh, and in HSE06 on those four points.", "definitions": "Permittivities are relative and at fixed strain, stiffnesses are at fixed field, and piezoelectric constants are the proper ones. All are those of one domain, with no part from moving walls, hopping defects or a change of phase. Axis 3 is c, from a cation to the anion that it bonds along c, and the tensors are averaged about it. d33f = e33/C33 and e31f = e31 − e33·C13/C33 are a clamped film's, kt² = e33²/(e33² + ε₀·ε33·C33), and the sound speed is the longitudinal one at open circuit. The effective polar frequency is that at which one vibration with all the Born charges' strength would give the ions' part of the permittivity. The shifts are means along axis 3, for a field or a strain along it, and linearity is tested only there. Coordinations are Hoppe's effective ones.", "known_errors": ["Mean errors of r²SCAN+rVV10 against measurements at room temperature, with marks that were set beforehand: undoped wurtzites' stiffness, 5% on 15 values (mark 10%); undoped wurtzites' piezoelectric constants, 17% on 6 values (mark 20%); undoped wurtzites' static permittivity, 8% on 5 values (mark 15%); d33 in wurtzite alloys other than AlScN, 57% on 4 values (mark 30%), which misses; their gain in d33, 37% on 6 changes with doping (mark 50%); wurtzites' optical permittivity, 12% on 11 values (mark 10%) and 37% on 5 changes with doping (mark 50%), which misses.", "For GaN alone, the sizes were off by these amounts: static permittivity +0 to +1% (2 values); stiffness −2 to +5% (5 values); optical permittivity +1% (1 value).", "Most alloys' measured values are films' or resonators', and laboratories differ by up to about half, so that error may not all be the method's. Strained films, GaN's piezoelectric constants and hosts other than AlN, GaN and ZnO weren't checked against measurements.", "Against denser k-meshes, in three alloys, the semilocal permittivities, stiffnesses and e33 moved by 0.2% at most, and the shears' e by under 2%.", "In 8 polar cells VASP, along our DFT code's patterns of shifts, differed on average by 12.6% in the ions' part of ε33, 1.2% in e33 and 0.3% in C33.", "In 12 nitride alloys, the standard deviation between two or three quasi-random arrangements was 0 to 8% in e33, 1 to 12% in d33f and 0 to 5% in ε33."], "phases": {"wurtzite": {"static_permittivity_33": {"r²SCAN+rVV10": 11.4, "r²SCAN": 11.48, "PBEsol": 12.23, "LDA": 11.74, "HSE06": 11.09}, "static_permittivity_11": {"r²SCAN+rVV10": 10.15, "r²SCAN": 10.21, "PBEsol": 10.81, "LDA": 10.4, "HSE06": 9.82}, "optical_permittivity_33": {"r²SCAN+rVV10": 6.14, "r²SCAN": 6.12, "PBEsol": 6.74, "LDA": 6.52, "HSE06": 5.76}, "optical_permittivity_11": {"r²SCAN+rVV10": 5.84, "r²SCAN": 5.84, "PBEsol": 6.4, "LDA": 6.19, "HSE06": 5.5}, "e33_C_per_m2": {"r²SCAN+rVV10": 0.71, "r²SCAN": 0.64, "PBEsol": 0.69, "LDA": 0.75, "HSE06": 0.69}, "e31_C_per_m2": {"r²SCAN+rVV10": -0.36, "r²SCAN": -0.33, "PBEsol": -0.35, "LDA": -0.38, "HSE06": -0.33}, "e15_C_per_m2": {"r²SCAN+rVV10": -0.26, "r²SCAN": -0.23, "PBEsol": -0.24, "LDA": -0.27, "HSE06": -0.24}, "d33_pm_per_V": {"r²SCAN+rVV10": 2.5, "r²SCAN": 2.3, "PBEsol": 2.6, "LDA": 2.6, "HSE06": 2.4}, "d31_pm_per_V": {"r²SCAN+rVV10": -1.3, "r²SCAN": -1.2, "PBEsol": -1.3, "LDA": -1.4, "HSE06": -1.2}, "d15_pm_per_V": {"r²SCAN+rVV10": -2.9, "r²SCAN": -2.6, "PBEsol": -2.9, "LDA": -3.1, "HSE06": -2.7}, "d33f_pm_per_V": {"r²SCAN+rVV10": 1.9, "r²SCAN": 1.74, "PBEsol": 1.95, "LDA": 1.97, "HSE06": 1.84}, "e31f_C_per_m2": {"r²SCAN+rVV10": -0.53, "r²SCAN": -0.48, "PBEsol": -0.52, "LDA": -0.56, "HSE06": -0.5}, "thickness_coupling_kt2_percent": {"r²SCAN+rVV10": 1.3, "r²SCAN": 1.1, "PBEsol": 1.2, "LDA": 1.4, "HSE06": 1.3}, "C33_GPa": {"r²SCAN+rVV10": 375, "r²SCAN": 370, "PBEsol": 353, "LDA": 378, "HSE06": 373}, "C11_GPa": {"r²SCAN+rVV10": 333, "r²SCAN": 330, "PBEsol": 313, "LDA": 334, "HSE06": 335}, "C12_GPa": {"r²SCAN+rVV10": 125, "r²SCAN": 121, "PBEsol": 118, "LDA": 127, "HSE06": 123}, "C13_GPa": {"r²SCAN+rVV10": 90, "r²SCAN": 87, "PBEsol": 86, "LDA": 93, "HSE06": 89}, "C44_GPa": {"r²SCAN+rVV10": 89, "r²SCAN": 90, "PBEsol": 84, "LDA": 88, "HSE06": 92}, "sound_speed_along_c_km_per_s": {"r²SCAN+rVV10": 8.0, "r²SCAN": 7.96, "PBEsol": 7.78, "LDA": 7.95, "HSE06": 8.0}, "gap_eV": {"r²SCAN+rVV10": 2.0, "r²SCAN": 2.0, "PBEsol": 1.53, "LDA": 1.73, "HSE06": 2.76}, "lattice_constants_A": {"r²SCAN+rVV10": [3.232, 5.266], "r²SCAN": [3.239, 5.277], "PBEsol": [3.237, 5.275], "LDA": [3.207, 5.229], "HSE06": [3.24, 5.27]}, "what_explains_them_in_r²SCAN+rVV10": {"c_over_a": 1.629, "mean_u": 0.3766, "least_and_most_buckling_of_a_column_A": [0.37, 0.71], "volume_per_cation_site_A3": 23.81, "density_g_per_cm3": 5.937, "by_element": {"Ga": {"coordination": 3.8, "bond_A": 1.965, "bader_charge_e": 1.61, "born_charge_11_33_e": [2.64, 2.8], "shift_against_N_pm_per_MV_per_cm": 0.25, "shift_against_N_pm_per_percent_of_strain": 0.81}, "N": {"coordination": 4.0, "bond_A": 1.957, "bader_charge_e": -1.65, "born_charge_11_33_e": [-2.73, -2.86]}, "P": {"coordination": 4.0, "bond_A": 2.247, "bader_charge_e": -1.13, "born_charge_11_33_e": [-1.6, -2.15], "shift_against_N_pm_per_MV_per_cm": 0.12, "shift_against_N_pm_per_percent_of_strain": -0.18}}, "largest_shear_stress_that_the_held_shape_leaves_GPa": 0.2, "vacancies'_and_guest_anions'_sites": [{"what": "P", "bonded_sites": ["Ga", "Ga", "Ga", "Ga"]}, {"what": "P", "bonded_sites": ["Ga", "Ga", "Ga", "Ga"]}, {"what": "P", "bonded_sites": ["Ga", "Ga", "Ga", "Ga"]}, {"what": "P", "bonded_sites": ["Ga", "Ga", "Ga", "Ga"]}], "effective_polar_frequency_11_33_per_cm": [535, 510], "ions'_part_of_the_permittivity_33": {"linear": 5.27, "between fields of ±1 MV/cm": 5.27}, "with_the_ions_clamped": {"e33_C_per_m2": -0.86, "C33_GPa": 435}, "ions'_part_of_e33_C_per_m2": {"linear": 1.57, "between strains of ±0.5%": 1.57}}}}, "changes": {"from": "GaN, stress-free", "the wurtzite phase's static permittivity along c": {"r²SCAN+rVV10": 0.86, "r²SCAN": 0.85, "PBEsol": 1.04, "LDA": 1.04, "HSE06": 0.81, "methods_agree_on_the_sign": "yes"}, "the wurtzite phase's e33, in C/m²": {"r²SCAN+rVV10": -0.08, "r²SCAN": -0.09, "PBEsol": -0.06, "LDA": -0.06, "HSE06": -0.08, "methods_agree_on_the_sign": "yes"}, "the wurtzite phase's d33 with its plane clamped, in pm/V": {"r²SCAN+rVV10": -0.06, "r²SCAN": -0.08, "PBEsol": -0.01, "LDA": -0.01, "HSE06": -0.08, "methods_agree_on_the_sign": "too close to tell"}, "the wurtzite phase's thickness coupling kt², in %": {"r²SCAN+rVV10": -0.3, "r²SCAN": -0.3, "PBEsol": -0.3, "LDA": -0.3, "HSE06": -0.3, "methods_agree_on_the_sign": "yes"}, "the wurtzite phase's C33, in GPa": {"r²SCAN+rVV10": -29, "r²SCAN": -29, "PBEsol": -29, "LDA": -31, "HSE06": -28, "methods_agree_on_the_sign": "yes"}}, "r²SCAN+rVV10_structure_of_the_wurtzite_phase": {"cell_A": [[9.695, 0.0, 0.0], [0.0, 11.195, 0.0], [0.0, 0.0, 10.531]], "fractional_positions": {"Ga": "0.9986 0.0008 0.0023; 0.1677 0.2504 0.9699; 0.9798 0.1565 0.2534; 0.1646 0.4412 0.2539; 0.9986 0.0008 0.5023; 0.1677 0.2504 0.4699; 0.9798 0.1565 0.7534; 0.1646 0.4412 0.7539; 0.9979 0.5034 0.0028; 0.1623 0.7549 0.0024; 0.9970 0.6721 0.2523; 0.1649 0.9174 0.2523; 0.9979 0.5034 0.5028; 0.1623 0.7549 0.5024; 0.9970 0.6721 0.7523; 0.1649 0.9174 0.7523; 0.3327 0.9917 0.0023; 0.5020 0.2254 0.0039; 0.3535 0.1510 0.2537; 0.4989 0.4162 0.2199; 0.3327 0.9917 0.5023; 0.5020 0.2254 0.5039; 0.3535 0.1510 0.7537; 0.4989 0.4162 0.7198; 0.3131 0.5157 0.0037; 0.5017 0.7492 0.0023; 0.3340 0.6749 0.2523; 0.5044 0.9118 0.2524; 0.3131 0.5157 0.5037; 0.5017 0.7492 0.5023; 0.3340 0.6749 0.7523; 0.5044 0.9118 0.7524; 0.6696 0.9946 0.0023; 0.8318 0.2499 0.0024; 0.6687 0.1632 0.2528; 0.8348 0.4167 0.2524; 0.6696 0.9946 0.5023; 0.8318 0.2499 0.5024; 0.6687 0.1632 0.7528; 0.8348 0.4167 0.7524; 0.6869 0.5101 0.0034; 0.8355 0.7533 0.0025; 0.6680 0.6658 0.2523; 0.8311 0.9133 0.2525; 0.6869 0.5101 0.5034; 0.8355 0.7533 0.5025; 0.6680 0.6658 0.7523; 0.8311 0.9133 0.7525", "N": "0.9953 0.9941 0.1891; 0.9932 0.1642 0.4372; 0.1595 0.4256 0.4363; 0.9953 0.9941 0.6891; 0.9932 0.1642 0.9372; 0.1595 0.4256 0.9363; 0.9941 0.5087 0.1890; 0.1643 0.7526 0.1899; 0.9991 0.6692 0.4398; 0.1631 0.9183 0.4396; 0.9941 0.5087 0.6890; 0.1643 0.7526 0.6899; 0.9991 0.6692 0.9398; 0.1631 0.9183 0.9396; 0.3374 0.9889 0.1890; 0.5071 0.2410 0.1863; 0.3361 0.1532 0.4365; 0.3374 0.9889 0.6890; 0.5071 0.2410 0.6863; 0.3361 0.1532 0.9365; 0.3306 0.5135 0.1865; 0.5035 0.7484 0.1896; 0.3292 0.6777 0.4390; 0.5023 0.9141 0.4399; 0.3306 0.5134 0.6865; 0.5035 0.7484 0.6896; 0.3292 0.6777 0.9390; 0.5023 0.9141 0.9399; 0.6676 0.9975 0.1898; 0.8267 0.2509 0.1892; 0.6726 0.1580 0.4390; 0.8400 0.4158 0.4392; 0.6676 0.9975 0.6898; 0.8267 0.2509 0.6892; 0.6726 0.1580 0.9390; 0.8400 0.4158 0.9392; 0.6735 0.5025 0.1872; 0.8312 0.7506 0.1893; 0.6713 0.6725 0.4391; 0.8354 0.9161 0.4393; 0.6735 0.5025 0.6872; 0.8312 0.7506 0.6893; 0.6713 0.6725 0.9391; 0.8354 0.9161 0.9393", "P": "0.1688 0.2517 0.1846; 0.1688 0.2517 0.6846; 0.4978 0.4150 0.4346; 0.4978 0.4150 0.9346"}}, "run_times": ["one phase's search with PET-MAD, and its r²SCAN+rVV10 relaxations in our DFT code, 2 runs (96 atoms): 518 to 2,930 s each on 8 vCPUs (AMD EPYC, Intel Xeon).", "r²SCAN+rVV10 relaxations and responses to fields and strains, for 1 phase, in our DFT code (96 atoms): 116 s on one H100.", "the phases relaxed again in r²SCAN, in our DFT code, with steps from PET-MAD (96 atoms): 85 s on 8 vCPUs (Intel Xeon).", "r²SCAN relaxations and responses to fields and strains, for 1 phase, in our DFT code (96 atoms): 2,868 s on 16 vCPUs (AMD EPYC).", "the phases relaxed again in PBEsol, in our DFT code, with steps from PET-MAD (96 atoms): 116 s on 8 vCPUs (Intel Xeon).", "PBEsol relaxations and responses to fields and strains, for 1 phase, in our DFT code (96 atoms): 2,351 s on 16 vCPUs (AMD EPYC).", "the phases relaxed again in LDA, in our DFT code, with steps from PET-MAD (96 atoms): 45 s on 8 vCPUs (Intel Xeon).", "LDA relaxations and responses to fields and strains, for 1 phase, in our DFT code (96 atoms): 9,833 s on 16 vCPUs (Intel Xeon).", "HSE06 relaxations and responses to fields and strains, for 1 phase, in our DFT code (96 atoms): 237 s on one H100."]}